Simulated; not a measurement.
{"formula": "Li4MnSn2Se7", "space_group": "Cc", "property": "altermagnetism and spin splitting", "method": {"name": "r²SCAN+rVV10", "program": "dft", "known_error": "Its classing of a given order agreed with a second analysis for all 137 antiferromagnets in our tests, and r²SCAN overstated the largest splitting by 40% in the one metal that we set against photoemission (Yang et al., arXiv:2405.12575)."}, "notes": ["These values belong to the calculated collinear order, which may well not be the real one, and another order would have others.", "In the calculated order, spins are opposed in all of the Mn–Mn pairs at 5.79 Å and in none at 7.21 Å. The real crystal's pattern can be another.", "The remaining notes are on the crystal's structure and ground state.", "Without a U, the gap in r²SCAN+rVV10 of a compound with moments on an open d shell can be several times too narrow.", "r²SCAN+rVV10 can choose the wrong magnetic order, or give one to a crystal that really has none."], "structure": {"cell": {"a": 18.19, "b": 7.215, "c": 10.738, "beta": 93.21}, "sites": [["Li", "4a", 0, 0.1576, 0], ["Li", "4a", 0.0726, 0.3174, 0.3634], ["Li", "4a", 0.2132, 0.3273, 0.0775], ["Li", "4a", 0.3567, 0.3279, 0.7816], ["Mn", "4a", 0.2854, 0.1496, 0.4251], ["Sn", "4a", 0.1443, 0.1543, 0.7041], ["Sn", "4a", 0.4276, 0.1701, 0.1361], ["Se", "4a", 0.0384, 0.3391, 0.8015], ["Se", "4a", 0.1043, 0.1705, 0.1627], ["Se", "4a", 0.1825, 0.3374, 0.5169], ["Se", "4a", 0.2469, 0.1794, 0.8741], ["Se", "4a", 0.3225, 0.3326, 0.2362], ["Se", "4a", 0.3934, 0.1622, 0.5852], ["Se", "4a", 0.4621, 0.3345, 0.9446]], "relaxed_in": "r²SCAN+rVV10", "starting_structure": "a calculated one from the Materials Project"}, "values": {"is_altermagnet": true, "largest_spin_moment_within_a_sphere_μB": 4.29, "wave_type": "d", "mean_splitting_in_the_top_1_eV_of_filled_states_eV": 0.022, "mean_splitting_in_the_bottom_1_eV_of_empty_states_eV": 0.036, "largest_splitting_in_those_filled_states_eV": 0.117, "is_clearly_below_other_sorts_of_order": false, "best_other_order_less_best_altermagnet_meV_per_magnetic_atom": 0.2}, "ground_state": {"method": "r²SCAN+rVV10", "program": "dft", "energy_above_hull_meV_per_atom": 0, "magnetic_order": "antiferromagnetic"}, "notes_on_the_results": {"notes": ["It is an altermagnet, of d-wave type. No translation or inversion takes one spin's atoms to the other's, but a glide reflection does. So the two spins' bands are split, with a sign that changes across two surfaces through Γ. Of the orders that were searched, the best that isn't an altermagnet lies within 0.5 meV per Mn of it, which is too close to rank. That compares the best order of each sort on the structure and k-points of the search's rougher runs, and so leaves out what each gains by relaxing. The two oppose about the same shares of the near pairs of spins, so a list of orders by those shares may show them as one. An order that alternates from cell to cell is no altermagnet. For each of the 5 distinct ways to double the cell, the one that is most like this order was also run, with no atom moved from this order's own relaxed structure. The lowest of those, which alternates across the (100) planes, lies within 0.5 meV per Mn of it, which is too close to rank. The energy that is given for the best other order counts the lowest of the doubled cells too.", "The splittings leave out spin–orbit coupling, and are between each band and the same band of the other spin at its k-point. A mean splitting is over a mesh of 251 k-points that is skewed to keep off the planes where symmetry allows no splitting. The largest splitting found in the top 1 eV of the filled states is 0.12 eV, between −0.24 and −0.13 eV from the valence top, at a point near k = (0.33, 0.21, 0.21). Bands are paired in order of energy, which understates a splitting where they cross. Here k is in the reciprocal axes of the conventional cell."]}, "run_times": {"this_property": ["r²SCAN+rVV10 single point with band energies (28 atoms, 60 k-points, bands at 125 k-points, spin-polarised): 3.3 min on 16 vCPUs (AMD EPYC).", "r²SCAN+rVV10 single point, 6 runs (spin-polarised): from 57 s (28 atoms, 48 k-points) to 91 s (56 atoms, 24 k-points) on 16 vCPUs (AMD EPYC), summing to 7.5 min.", "Together these used 2.9 vCPU-hours."]}}